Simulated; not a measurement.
{"formula": "V3FeN", "space_group": "Cmcm", "property": "relaxed structure and formation energy", "method": {"name": "r²SCAN", "program": "dft", "known_error": "On magnetic metals in our tests, it missed measured formation enthalpies by 0.08 eV per atom and volumes by 2% on average. Its competing phases and elements may have used any of our builds. Put on one zero, their energies agreed within 0.13 meV per atom in nine of ten, but about one magnetic run in fifty ended in another state."}, "notes": ["A learned potential took the relaxation's first steps, and DFT finished it. No distortion of lower symmetry was looked for, except any that an order of spins or orbitals brings, so the crystal may be unstable against one.", "The hull is built from a list of measured and predicted phases of these elements, in the same method. Most of those were relaxed by a learned potential and then loosely by DFT, which in a few left the potential's cell as it was.", "In our tests the cohesive energies of 22 transition metals missed by 0.4 eV per atom on average, and a compound carries its elements' errors in proportion.", "The states at the Fermi level are averaged over about 0.1 eV.", "A label such as V1 counts that element's sites, in the structure's order.", "The formation energy is relative to bcc V, ferromagnetic bcc Fe and N₂ molecules.", "Our list of phases has no other structure of this formula, so none was compared.", "r²SCAN can give a metal moments that are too large, or that the real one lacks, and can choose the wrong order."], "structure": {"cell": {"a": 2.876, "b": 10.055, "c": 7.735}, "sites": [["V", "4c", 0, 0.0487, 0.25], ["V", "8f", 0, 0.3678, 0.0487], ["Fe", "4c", 0, 0.7412, 0.25], ["N", "4a", 0, 0, 0]], "relaxed_in": "r²SCAN", "before_relaxation": {"source": "a calculated one from the Alexandria database", "space_group": "Cmcm", "cell": {"a": 2.852, "b": 10.071, "c": 7.772}, "sites": [["V", "4c", 0, 0.0508, 0.25], ["V", "8f", 0, 0.3677, 0.051], ["Fe", "4c", 0, 0.7437, 0.25], ["N", "4a", 0, 0, 0]]}}, "values": {"formation_energy_eV_per_atom": -0.573, "energy_above_hull_meV_per_atom": 127, "cohesive_energy_eV_per_atom": 5.27, "band_gap_eV": 0.0, "states_at_fermi_level_per_eV_per_atom": 0.75, "unenhanced_sommerfeld_coefficient_mJ_per_K2_per_mol_of_atoms": 1.77, "density_g_per_cm3": 6.61, "volume_Å3_per_atom": 11.18, "magnetic_order": "antiferromagnetic", "kind_of_order_is_decided_in_this_method": true, "net_moment_μB_per_formula_unit": 0.0, "dimensions_of_bonding": 3, "is_polar": false, "nearest_neighbours_Å": {"V–N": 1.99, "V–Fe": 2.41}, "neighbours": {"V1": "2 N at 1.99 Å (152° apart), 3 Fe (2 at 2.41 and 1 at 3.09 Å) and 10 V (4 at 2.79, 4 at 2.85 and 2 at 2.88 Å)", "V2": "2 N at 1.99 Å (92° apart), 3 Fe (2 at 2.47 and 1 at 2.56 Å) and 10 V at 2.76 to 3.11 Å", "Fe": "9 V (8 at 2.41 to 2.56 and 1 at 3.09 Å) and 2 Fe at 2.88 Å", "N": "6 V at 1.99 Å [NV₆ octahedron]"}, "lowest_mixture_of_other_formulas": [{"formula": "V2N", "space_group": "P-31m", "share_of_atoms": 0.6, "formation_energy_eV_per_atom": -1.094, "structure_is_from": "the Materials Project"}, {"formula": "VFe2", "space_group": "I4/mmm", "share_of_atoms": 0.24, "formation_energy_eV_per_atom": -0.127, "structure_is_by_analogy": true}, {"formula": "V3Fe", "space_group": "P4/mmm", "share_of_atoms": 0.16, "formation_energy_eV_per_atom": -0.085, "structure_is_by_analogy": true}], "energy_above_that_mixture_meV_per_atom": 127}, "run_times": {"relaxation_and_ground_state": ["The learned potential PET-OMat, first guess at the structure, which DFT may not use (10 atoms): 8 s on 4 vCPUs (Intel Xeon).", "r²SCAN single point, 26 runs (10 atoms): from 12 s (288 k-points, light settings) to 66 s (288 k-points, spin-polarised, light settings) on 4 vCPUs (Intel Xeon), summing to 16 min.", "r²SCAN single point, 43 runs (spin-polarised): from 6 s (20 atoms, 144 k-points, light settings) to 76 s (20 atoms, 400 k-points) on 16 vCPUs, summing to 14 min.", "r²SCAN relaxation, 4 runs (spin-polarised): from 12 s (20 atoms, 168 k-points, 6 steps) to 45 s (20 atoms, 168 k-points, 5 steps) on 16 vCPUs, summing to 1.8 min.", "r²SCAN single point (10 atoms, 288 k-points, spin-polarised, light settings): 84 s on 4 vCPUs (Intel Xeon).", "r²SCAN single point with band energies (20 atoms, 400 k-points, bands at 200 k-points, spin-polarised): 30 s on 16 vCPUs (AMD EPYC).", "Together these used 5.4 vCPU-hours."]}}